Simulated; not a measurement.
{"formula": "LiCo2TeO6", "space_group": "P1", "property": "orbital make-up of the electronic states", "method": {"name": "r²SCAN+U (U = 2.3 eV on Co), with Löwdin's projections of the states", "program": "our DFT code", "known_error": "In our tests on eleven compounds of Cr to Ni, VASP's U, which acts on other orbitals than our DFT code's, gave the d states 1 to 9 points more of the valence edge, in one made the lowest empty state another band's, and moved the d states' centre up by up to 0.4 eV and the anion's p down by up to 0.6 in the five where those were compared, while another choice of orbitals often changes a share by 10 to 60% of itself."}, "notes": ["Our DFT code projects the states on free atoms' orbitals, made orthogonal by Löwdin's method, and our own script averages over energy, so counts and shares are approximate.", "A shell's centre is the mean energy of the middle 80% of its filled states, over all its element's atoms, and its marks are the means around their 10% and 90% points. Its count includes its share of the bonds, so a formally empty shell has one too.", "What a shell has below the lowest energy that is counted, as in the 2s bands of N, O and F, is left out, so its count can be short.", "Energies are from the valence-band top, and states are counted down to −12 eV, or −17 for Te 5s. A shell may have gaps between its marks, so its centre is a mean and needn't be a level. Weight in a distant band can pull a mark far out, and the centre too.", "The U lowers the filled states of the shell that it acts on and raises the empty ones, so these figures depend on its size.", "The shares of the highest filled and the lowest empty state are means over any states that are degenerate with them. Those within 0.3 eV can differ, since a flatter band nearby can outweigh that state.", "The rest of the states lies in shells that aren't named, such as most elements' outer s, or in no orbital, as between the atoms. Most metals' empty p shells aren't projected on, so their neighbours' counts and shares take in part of that weight.", "These states are calculated without spin–orbit coupling, which would split Te 5p.", "The remaining notes are on the crystal's structure and ground state.", "In our tests on oxides, the gap in r²SCAN with a U missed measured ones by 0.5 eV on average, and was about as often too wide as too narrow.", "r²SCAN+U can choose the wrong magnetic order, or give one to a crystal that really has none.", "With a U, an order of the d orbitals can distort a crystal far more than it really does."], "caution": "The crystal's structure or ground state is in some doubt; see the notes after the results.", "structure": {"cell": {"a": 5.096, "b": 5.136, "c": 5.43, "alpha": 91.66, "beta": 116.43, "gamma": 119.27}, "sites": [["Li", "1a", 0, 0, 0], ["Co", "1a", 0.4428, 0.2089, 0.6623], ["Co", "1a", 0.4579, 0.7203, 0.1769], ["Te", "1a", 0.0512, 0.514, 0.5759], ["O", "1a", 0.2399, 0.8998, 0.8504], ["O", "1a", 0.2499, 0.7753, 0.3734], ["O", "1a", 0.5202, 0.6044, 0.856], ["O", "1a", 0.5919, 0.438, 0.3661], ["O", "1a", 0.9395, 0.3193, 0.8455], ["O", "1a", 0.9416, 0.1301, 0.3687]], "relaxed_in": "r²SCAN+U (U = 2.3 eV on Co)", "starting_structure": "a calculated one from the Alexandria database"}, "values": {"filled_shells": {"Co 3d": {"electrons_per_atom": 7.0, "centre_eV": -3.68, "lower_mark_eV": -7.0, "upper_mark_eV": -0.4}, "Te 5s": {"electrons_per_atom": 0.7, "centre_eV": -10.15, "lower_mark_eV": -10.4, "upper_mark_eV": -7.7}, "Te 5p": {"electrons_per_atom": 1.2, "centre_eV": -6.07, "lower_mark_eV": -7.2, "upper_mark_eV": -3.8}, "O 2p": {"electrons_per_atom": 5.1, "centre_eV": -3.31, "lower_mark_eV": -6.5, "upper_mark_eV": -1.1}}, "shares_within_0.3_eV_of_the_valence_band_top_percent": {"Co 3d": 54, "O 2p": 44, "the rest": 2}, "shares_within_0.3_eV_of_the_conduction_band_bottom_percent": {"Co 3d": 81, "O 2p": 16, "Te 5s": 1, "the rest": 2}, "shares_of_the_highest_filled_state_percent": {"Co 3d": 62, "O 2p": 37, "the rest": 1}, "shares_of_the_lowest_empty_state_percent": {"Co 3d": 78, "O 2p": 17, "Te 5p": 1, "the rest": 4}, "other_spins_edge_below_the_valence_band_top_eV": 0.09, "other_spins_edge_above_the_conduction_band_bottom_eV": 1.43, "top_and_bottom_have_opposite_spins": true}, "ground_state": {"method": "r²SCAN+U", "program": "our DFT code", "energy_above_hull_meV_per_atom": 87, "magnetic_order": "ferrimagnetic", "kind_of_order_is_decided_in_this_method": false}, "notes_on_the_results": {"notes": ["The remaining notes are on the crystal's structure and ground state.", "The crystal's relaxation began in space group R3 with 10 atoms in the primitive cell, and didn't keep that symmetry.", "The crystal lies 87 meV per atom above another structure of this formula, one from our own calculations in space group P31c.", "The electrons with a U may settle in several states, and this is the lowest that a search found in this cell."]}, "run_times": {"this_property": ["Our DFT code, r²SCAN+U single point with density of states (10 atoms, 392 k-points, 2,340-point k-mesh for the density of states, spin-polarised): 4.2 min on 16 vCPUs (Intel Xeon)."]}}